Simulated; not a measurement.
{"formula": "MgP2", "space_group": "P4_32_12", "property": "point defect", "of": {"defect": "C on P's site", "site": ["P", "8b", 0.0191, 0.0225, 0.6272]}, "method": {"name": "HSE06 supercell at one k-point, with the atoms held where r²SCAN left them after a search in PBEsol, and corrected for its size", "program": "VASP 6.6.1, with our DFT code for the band gap and the permittivities, and pydefect 0.10.1 for the correction"}, "notes": ["Only the nearest neighbours are listed, so longer bonds may be left out.", "The remaining notes are on the crystal's structure and ground state.", "The gap in r²SCAN is typically 20 to 30% too narrow, by our tests."], "values": {"host_band_gap_eV": 2.15, "stable_charges": [1, 0, -1], "transition_levels": [{"charges": "+1/0", "above_valence_band_eV": 0.32, "below_conduction_band_eV": 1.83}, {"charges": "0/-1", "above_valence_band_eV": 0.96, "below_conduction_band_eV": 1.2}]}, "structure": {"cell": {"a": 5.31, "c": 19.639}, "sites": [["Mg", "8b", 0.1256, 0.3535, 0.1991], ["P", "8b", 0.0191, 0.0225, 0.6272], ["P", "8b", 0.196, 0.7199, 0.436]], "relaxed_in": "r²SCAN", "starting_structure": "a guess, made by putting other elements into another crystal's structure, and relaxing or resizing it with learned potentials"}, "ground_state": {"method": "r²SCAN", "program": "our DFT code", "energy_above_hull_meV_per_atom": 60, "magnetic_order": "none"}, "notes_on_the_results": {"notes": ["Charges from +1 to −1 were calculated, in a supercell of 96 atoms whose images lie 10.6 Å apart. There, at one mean-value k-point, away from Γ, VASP relaxed ten defect structures with PBEsol, and then, with r²SCAN, the best at each charge that the defect held. A relaxation stops, often at its first step in the second functional, once it is predicted to gain under 4 meV more in the first or 8 meV in the second, and that gain is counted. One that runs out of steps may have up to 50 meV left. The size correction (after Kumagai and Oba) uses a static permittivity of 8.1 to 8.8 by axis. Of two sites it is on the one that is lowest at a charge of −1, by 0.06 eV in PBEsol. Its other charges were started only there, and on another site its levels may differ.", "VASP then ran HSE06 on three of the defect's structures and on the perfect cell, with the atoms held. Those are the states that were stable in r²SCAN or might become so, and the hybrid hasn't tested any other charge. The valence-band top is the perfect cell's highest level, moved by r²SCAN's step from its k-point to the true top, and the gap of 2.2 eV is HSE06's by our DFT code.", "As the Fermi level rises through the gap, the defect's charge goes from +1 to 0, then −1. (+1/0) lies 0.32 eV above the valence-band top and 1.83 eV below the conduction-band bottom. (0/−1) lies 0.96 eV above the valence-band top and 1.20 eV below the conduction-band bottom.", "Counting from the valence-band top, the study from r²SCAN's energies, in the same gap, has (+1/0) at 0.38 eV; (0/−1) at 1.01 eV.", "At a charge of −1, it has 2 P at 1.80 to 1.82 Å and 2 Mg at 2.18 to 2.21 Å, where P had 2 P at 2.17 to 2.22 Å and 2 Mg at 2.57 Å. At a charge of 0, with one unpaired electron and 45% of the atoms' spin on one C, it has 2 P at 1.80 Å and 2 Mg at 2.24 to 2.32 Å, where P had 2 P at 2.17 to 2.22 Å and 2 Mg at 2.57 Å. At a charge of +1, it has 2 P at 1.75 to 1.78 Å and 2 Mg at 2.28 to 2.56 Å, where P had 2 P at 2.17 to 2.22 Å and 2 Mg at 2.57 Å, and lies 0.3 Å off the site."], "on_the_method": {"known_error": "Only two deep acceptors' levels were checked, which were 0.06 and 0.13 eV deeper than measured."}}, "run_times": {"this_property": ["Our DFT code, r²SCAN single point (24 atoms, 18 k-points): 14 s on 4 vCPUs (AMD EPYC).", "Our DFT code, HSE06 single point with band energies (24 atoms, 18 k-points, bands at 3 k-points): 2.5 min on 16 vCPUs (Intel Xeon).", "Our DFT code, r²SCAN single point with band energies (24 atoms, 36 k-points, bands at 4 k-points): 16 s on 4 vCPUs (AMD EPYC).", "Our DFT code, r²SCAN DFPT Γ-point phonons, permittivity and Born charges with their ground state (24 atoms, 32 k-points, further k-points of its own for the field's response): 2.0 min on 16 vCPUs (AMD EPYC).", "pydefect, finite-size charge corrections, 11 runs: 2 to 4 s each on 4 vCPUs (AMD EPYC), summing to 32 s.", "Its runs, timed or not, include those on the perfect crystal, and the semilocal search for the defect's structures."]}}